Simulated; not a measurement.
{"formula": "BiSc8S4", "space_group": "I4/m", "property": "optical response and colour of a metal", "method": {"name": "r²SCAN", "program": "dft", "known_error": "In our tests on 21 metals, its reflectance near 633 nm missed the measured one by 4 percentage points in the median, but by 19 to 28 in copper, TiN and AuAl₂, and in an earlier test by 38 in VN."}, "notes": ["The spectrum is that of independent particles, without local fields or spin–orbit coupling. The free electrons' damping isn't calculated, but taken as 0.1 eV. The transitions between bands are smeared by 0.1 eV, and their lifetimes, which would smooth peaks and dips, are left out.", "A reflectance is a flat surface's at normal incidence, and the colour is that of its mirror reflection in daylight. They and ε are means over polarisations. The film is free-standing and has that mean ε, and the sunlight is AM1.5G. The sphere is far smaller than the wavelength, and a value for a range is a mean over photon energy.", "The lowest plasmon is taken as the first energy at which ε₁ rises through zero with an ε₂ under 2, or under 5 if that zero is sharp. The strongest peak of energy loss can lie far higher. Over 8 eV ε₁ often grazes zero, so the plasmon can be many eV wide, and another zero could have counted. Its energy hasn't been tested against measurement."], "values": {"unscreened_plasma_energy_of_free_electrons_eV": 1.5, "least_unscreened_plasma_energy_over_polarisations_eV": 1.44, "polarisation_of_plasmon_and_onset": "none, as they are those of the mean ε", "lowest_plasmon_eV": 17.19, "interband_onset_eV": null, "reflectance_percent": {"450 nm": 37, "550 nm": 46, "633 nm": 52, "650 nm": 52}, "permittivity_at_633_nm": {"ε1": -2.1, "ε2": 15}, "interband_ε2": {"0.5 eV": 59, "0.75 eV": 51, "1 eV": 36, "1.25 eV": 22, "1.5 eV": 17, "2 eV": 14, "3 eV": 8.3, "5 eV": 5.1}, "plasmonic_quality_−ε1/ε2_at_633_nm": 0.15, "colour_CIELAB": {"L*": 74, "a*": 1, "b*": 10, "C*": 10}, "sunlight_absorbed_by_an_opaque_piece_percent": 48, "daylight_through_a_10_nm_film_percent": 37, "width_of_hyperbolic_range_eV": 0.0, "absorption_of_a_small_sphere_in_water_um2_per_um3": {"400 to 700 nm": 23, "700 to 1350 nm": 6.8}, "mean_interband_ε2_from_800_to_2500_nm": 36}, "structure": {"cell": {"a": 12.081, "c": 3.717}, "sites": [["Bi", "2a", 0, 0, 0], ["Sc", "8h", 0.0493, 0.3497, 0], ["Sc", "8h", 0.3337, 0.3694, 0], ["S", "8h", 0.1535, 0.6907, 0]], "relaxed_in": "r²SCAN", "starting_structure": "a calculated one from the Alexandria database"}, "ground_state": {"method": "r²SCAN", "program": "dft", "energy_above_hull_meV_per_atom": 117, "magnetic_order": "none"}, "notes_on_the_results": {"notes": ["The free electrons' plasma energy is 1.50 eV (1.5 across c and 1.4 along c). The mean ε₁ first rises through zero at 0.24 eV, but with an ε₂ of 74 that is too damped to count as a plasmon. The lowest zero that is sharp, or has little loss, is the plasmon at 17.19 eV.", "The mean ε₂ of the transitions between bands is already over 1 at 0.3 eV, the lowest energy that is looked at, so no onset is given. A clear window, in which it stays under 1 just above the plasmon, is looked for only where the plasmon lies under 5 eV.", "At 633 nm, depending on the polarisation, it reflects 53% across c and 50% along c, a contrast of 3 points.", "Between 0.5 and 5 eV, a small sphere of it in water absorbs with its most prominent peak at 4.88 eV, where its cross-section for each volume is 78 μm² per μm³ and ε is −1.1 + 5.2i for the polarisation that absorbs most. The sphere's plasmon needs ε₁ near −3.5 and a small ε₂.", "From 1.29 eV to 1.86 eV, ε₁ is negative for one polarisation and positive for another, and that is the widest of several such stretches. But to count as hyperbolic it has to be larger in size than ε₂ in both, and no such range is 0.05 eV wide. Within that stretch it comes nearest at 1.48 eV, where ε is −3.4 + 18i across c and 3.0 + 15i along c.", "The remaining notes are on the crystal's structure and ground state.", "The crystal's relaxation began in space group C2/m with 13 atoms in the primitive cell, and ended within 0.03 Å of the higher symmetry of space group I4/m."]}, "run_times": {"this_property": ["r²SCAN single point with independent-particle optics (13 atoms, 240 k-points, 118 empty bands): 61 min on 16 vCPUs (AMD EPYC)."]}}